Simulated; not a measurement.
{"formula": "KNp3O9", "space_group": "P1", "property": "relaxed structure and formation energy", "method": {"name": "r²SCAN+U (U = 1 eV on Np)", "program": "dft", "known_error": "On 18 oxides and halides of Np and Pu in our tests, each left out of the fit of its elements' energies, it missed measured formation enthalpies by 0.04 eV per atom on average, but, partly against estimated enthalpies, it put some halides 0.05 to 0.27 too low."}, "notes": ["A learned potential took the relaxation's first steps, and DFT finished it. No distortion of lower symmetry was looked for, except any that an order of spins or orbitals brings, so the crystal may be unstable against one.", "The values with spin–orbit coupling rest on a further run, with no atom moved and the spins started along c. All the others leave it out.", "The hull is built from a list of measured and predicted phases of these elements, in the same method. Most of those were relaxed by a learned potential and then loosely by DFT, which in a few left the potential's cell as it was.", "The energies of the metals with a U, and of O₂, F₂ and Cl₂, each have a shift that is fitted to measured formation enthalpies.", "A label such as Np1 counts that element's sites, in the structure's order.", "The formation energy is relative to bcc K, Np's fitted energy and O₂'s fitted energy.", "The moments on neptunium are the spins alone, without the orbital moment, which opposes the spin and is usually as large or larger. The real moments on neptunium, and their order, may be quite different, or they may vanish.", "Neptunium has no stable isotope, so this crystal is radioactive.", "Its gap is called direct or indirect in the zone of the magnetic cell, which is twice as large as the crystal's primitive cell and folds its bands.", "The formation energy isn't corrected for spin–orbit coupling.", "In our tests on NpO₂ and PuO₂, the gap in r²SCAN+U was 0.9 to 1.4 eV too narrow (against the measured gaps in McCleskey et al., J. Appl. Phys. 113, 013515, 2013).", "With spin–orbit coupling a gap in r²SCAN+U is usually too narrow, so it needn't be nearer the real one than the gap without.", "r²SCAN+U can choose the wrong magnetic order, or give one to a crystal that really has none.", "With a U, an order of the f orbitals can distort a crystal far more than it really does."], "caution": "Some of these results are doubtful; see the notes after them.", "structure": {"cell": {"a": 4.153, "b": 7.985, "c": 8.058, "alpha": 60.64, "beta": 89.76, "gamma": 89.62}, "sites": [["K", "1a", 0, 0, 0], ["Np", "1a", 0.4967, 0.0286, 0.371], ["Np", "1a", 0.4971, 0.529, 0.8713], ["Np", "1a", 0.4976, 0.5283, 0.3714], ["O", "1a", 0.4909, 0.2454, 0.4511], ["O", "1a", 0.4953, 0.6214, 0.0486], ["O", "1a", 0.4968, 0.218, 0.0972], ["O", "1a", 0.4969, 0.8327, 0.6377], ["O", "1a", 0.4992, 0.4384, 0.6933], ["O", "1a", 0.5017, 0.82, 0.2737], ["O", "1a", 0.9969, 0.0261, 0.3607], ["O", "1a", 0.9971, 0.525, 0.8733], ["O", "1a", 0.9972, 0.537, 0.3619]], "relaxed_in": "r²SCAN+U (U = 1 eV on Np)", "before_relaxation": {"source": "a calculated one from the Alexandria database", "space_group": "P6/mmm", "cell": {"a": 8.004, "c": 4.153}, "sites": [["K", "1a", 0, 0, 0], ["Np", "3g", 0.5, 0, 0.5], ["O", "3f", 0.5, 0, 0], ["O", "6m", 0.206, 0.412, 0.5]]}}, "values": {"formation_energy_eV_per_atom": -2.882, "energy_above_hull_meV_per_atom": 55, "band_gap_eV": 1.38, "gap_is_direct": false, "least_direct_gap_eV": 1.4, "density_g_per_cm3": 6.38, "volume_Å3_per_atom": 17.91, "magnetic_order": "antiferromagnetic", "kind_of_order_is_decided_in_this_method": true, "net_moment_μB_per_formula_unit": 0.0, "band_gap_with_spin_orbit_eV": 0.91, "dimensions_of_bonding": 3, "is_polar": true, "nearest_neighbours_Å": {"Np–O": 1.9, "K–O": 2.85}, "neighbours": {"K": "8 O at 2.85 to 3.55 Å [3 more O at 3.76 to 3.80 Å]", "Np1 and Np2": "6 O at 1.90 to 2.25 Å [NpO₆ octahedron, uneven bonds, angles 84 to 94°]", "Np3": "6 O at 2.02 to 2.33 Å [NpO₆ octahedron, uneven bonds, angles 84 to 96°]", "O1": "2 Np at 2.02 and 2.12 Å (149° apart)", "O2": "2 Np at 1.90 and 2.33 Å (144° apart) and 2 K at 3.51 and 3.55 Å", "O3": "2 Np at 1.97 and 2.25 Å (148° apart) and 2 K at 3.05 Å", "O4 and O5": "2 Np (1 at 1.90 to 1.94 and 1 at 2.22 to 2.33 Å) (145 to 153° apart)", "O6": "2 Np at 2.06 and 2.16 Å (142° apart) and 2 K at 2.85 and 2.86 Å", "O7": "2 Np at 2.08 Å (175° apart) and 1 K at 3.01 Å", "O8": "2 Np at 2.08 Å (178° apart)", "O9": "2 Np at 2.08 Å (176° apart) and 1 K at 3.41 Å"}, "shortest_distances_of_other_pairs_Å": {"K–Np": 3.74, "Np–Np": 3.99}, "lowest_mixture_of_other_formulas": [{"formula": "K2Np2O7", "space_group": "Imma", "share_of_atoms": 0.423, "formation_energy_eV_per_atom": -2.816, "structure_is_from": "Alexandria"}, {"formula": "NpO3", "space_group": "I4/mcm", "share_of_atoms": 0.308, "formation_energy_eV_per_atom": -2.846, "structure_is_by_analogy": true}, {"formula": "Np2O5", "space_group": "C2/c", "share_of_atoms": 0.269, "formation_energy_eV_per_atom": -3.232, "structure_is_from": "the Materials Project"}], "energy_above_that_mixture_meV_per_atom": 55}, "notes_on_the_results": {"notes": ["The crystal's structure is within 0.1 Å of space group Pm.", "The crystal's relaxation began in space group P6/mmm with 13 atoms in the primitive cell, and didn't keep that symmetry.", "Through its 6 O, each Np shares corners with 6 Np (Np–O–Np 142 to 178°). That count leaves out K.", "Another structure of this formula, one from Alexandria in space group Cmmm, lies 30 meV per atom above the crystal.", "Occupations of the f shells' natural orbitals, out of 1 for each spin, with U = 1 eV on Np: Np1, majority 1.00, 0.45, 0.34, 0.29, 0.15, 0.14, 0.11 and minority 0.34, 0.23, 0.20, 0.14 × 2, 0.11, 0.00; Np2, majority 1.00, 0.50, 0.34, 0.24, 0.16, 0.15, 0.11 and minority 0.41, 0.23, 0.18, 0.13 × 2, 0.10, 0.00; Np3, majority 0.99, 0.98, 0.35, 0.30, 0.13, 0.10, 0.08 and minority 0.22, 0.19, 0.11, 0.10, 0.07, 0.05, 0.00. These 5f orbitals are found without spin–orbit coupling, which would mix them, so the real states are combinations of them.", "The electrons with a U may settle in several states, and this is the lowest that a search found in this cell. The orbitals with a U have less symmetry than the starting structure, and the atoms were free to follow."]}, "run_times": {"relaxation_and_ground_state": ["The learned potential PET-OMat, first guess at the structure, which DFT may not use (13 atoms): 7 s on 4 vCPUs (AMD EPYC).", "r²SCAN+U single point, 14 runs: from 23 s (13 atoms, 112 k-points, light settings) to 11 min (13 atoms, 48 k-points, spin-polarised) on 4 vCPUs, summing to 33 min.", "r²SCAN+U single point, 52 runs: from 14 s (13 atoms, 54 k-points, spin-polarised, light settings) to 4.2 min (26 atoms, 96 k-points, spin-polarised) on 16 vCPUs, summing to 50 min.", "r²SCAN+U search for the lowest filling of the orbitals, 3 runs (spin-polarised, light settings): from 1.7 min (26 atoms, 8 k-points) to 8.2 min (13 atoms, 16 k-points) on 4 vCPUs (Intel Xeon), summing to 16 min.", "r²SCAN+U relaxation, 12 runs (spin-polarised): from 1.9 min (26 atoms, 5×5×5 k-mesh, 4 steps) to 29 min (26 atoms, 48 k-points, 21 steps) on 16 vCPUs, summing to 1.8 h.", "r²SCAN+U relaxation, with its SCF unconverged (26 atoms, 48 k-points, spin-polarised): 3.2 min on 16 vCPUs (Intel Xeon).", "r²SCAN+U single point with band energies, 3 runs (26 atoms, spin-polarised): from 63 s (3×3×3 k-mesh, bands at 15 k-points) to 6.1 min (100 k-points, bands at 106 k-points) on 16 vCPUs, summing to 11 min.", "r²SCAN+U+SOC single point with band energies (26 atoms, 3×3×3 k-mesh, bands at 15 k-points): 4.8 min on 16 vCPUs (AMD EPYC).", "r²SCAN+U+SOC single point with band energies (26 atoms, 3×3×3 k-mesh, with a search for the band edges over many further k-points): 33 min on 32 vCPUs (Intel Xeon).", "Together these used 69 vCPU-hours."]}}